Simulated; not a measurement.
{"formula": "InWO4", "space_group": "Cmmm", "property": "phonon spectrum", "method": {"name": "harmonic phonons by finite displacements in r²SCAN+U", "program": "The DFT code for the forces and phonopy 4.13 for the dynamical matrices, with our own scripts for the force constants, their interpolation and the sums", "known_error": "In our tests of r²SCAN on magnetic insulators, mostly with a U, the highest optical frequency at Γ, without any longitudinal shift, was typically 1% from the measured one and at worst 35% (17 crystals), and the entropy, which lacks the spins' part, up to 22% too low (4). Those tests had phonopy's usual interpolation, and not this one, which hasn't been tested against measurement. It's least sure for the softest sound waves, which it can make too stiff or too soft, and so for the displacements, above all in layers, chains or molecules."}, "notes": ["The force constants are from frozen waves at 8 distinct wavevectors, on a superlattice that is at least 11 Å across.", "The LO–TO splitting is from Born charges and ε∞ found by perturbation theory with PBEsol+U, on the crystal as relaxed in PBEsol+U, with a U of 6.2 eV on W, so the longitudinal modes and the highest frequency are less sure than the rest.", "The sums over the modes are given whether or not the crystal survives to each temperature, and leave out anharmonicity, thermal expansion and the spins' part.", "An instability between the calculated wavevectors could be missed, as could a weak one to a uniform strain.", "The Debye temperature is that of a Debye spectrum with the same mean frequency, and can lie far from the usual one, which rests on the sound waves.", "Wavevectors q are in the reciprocal axes of the conventional cell.", "The values leave out spin–orbit coupling.", "The remaining notes are on the crystal's structure and ground state.", "The gap in r²SCAN+U may be too narrow, but a U on Mo or W can also open a gap in a crystal that is really a metal.", "The magnetic orders were compared without spin–orbit coupling, which is strong on W, and can change which is lowest.", "r²SCAN+U can choose the wrong magnetic order, or give one to a crystal that really has none.", "A U can give moments to a compound with one d electron that really has none, as it does the metal SrVO₃, and VO₂, whose ions really pair."], "caution": "The crystal's structure or ground state is in some doubt; see the notes after the results.", "values": {"has_imaginary_modes": false, "highest_frequency_cm-1": 846, "optical_frequencies_at_gamma_cm-1": [92, 132, 187, 220, 247, 298, 334, 390, 423, 517, 537, 565, 565, 613, 824], "frequencies_at_zone_boundary_cm-1": {"q = (1, 0, 0)": [54, 60, 64, 106, 204, 206, 215, 311, 329, 388, 388, 424, 480, 545, 550, 577, 715, 845], "q = (1/2, 1/2, 0)": [60, 119, 124, 154, 157, 197, 212, 252, 315, 354, 380, 460, 487, 514, 544, 646, 788, 808], "q = (1, 0, 1/2)": [92, 115, 153, 172, 185, 245, 255, 267, 274, 276, 440, 467, 511, 523, 533, 560, 672, 803], "q = (0, 0, 1/2)": [114, 115, 158, 175, 236, 253, 269, 273, 299, 305, 425, 497, 507, 511, 564, 615, 661, 780], "q = (1/2, 1/2, 1/2)": [114, 115, 130, 145, 189, 268, 275, 281, 283, 293, 433, 473, 483, 529, 596, 656, 661, 758]}, "dispersion_cm-1": {"(ζ, 0, 0)": {"ζ = 0": [0, 0, 0, 92, 132, 220, 247, 248, 334, 355, 390, 423, 517, 537, 565, 613, 819, 824], "ζ = 1/4*": [27, 47, 88, 103, 146, 223, 232, 251, 323, 358, 386, 437, 510, 538, 565, 608, 812, 831], "ζ = 1/2*": [48, 63, 118, 146, 175, 192, 224, 262, 322, 367, 374, 457, 491, 540, 567, 597, 780, 843], "ζ = 3/4*": [60, 63, 104, 112, 198, 198, 219, 286, 352, 356, 381, 448, 481, 543, 572, 573, 734, 846], "ζ = 1": [54, 60, 64, 106, 204, 206, 215, 311, 329, 388, 388, 424, 480, 545, 550, 577, 715, 845]}, "(0, ζ, 0)": {"ζ = 0": [0, 0, 0, 92, 132, 187, 232, 298, 317, 334, 390, 423, 517, 537, 565, 613, 675, 824], "ζ = 1/4*": [26, 34, 78, 88, 144, 195, 216, 301, 317, 342, 389, 422, 511, 541, 562, 595, 690, 827], "ζ = 1/2*": [44, 52, 90, 139, 171, 177, 208, 310, 316, 362, 387, 422, 499, 543, 556, 576, 707, 835], "ζ = 3/4*": [52, 58, 101, 104, 193, 195, 214, 313, 323, 382, 387, 423, 486, 544, 551, 574, 714, 842], "ζ = 1": [54, 60, 64, 106, 204, 206, 215, 311, 329, 388, 388, 424, 480, 545, 550, 577, 715, 845]}, "(0, 0, ζ)": {"ζ = 0": [0, 0, 0, 117, 132, 187, 220, 247, 298, 390, 423, 497, 537, 565, 565, 613, 659, 824], "ζ = 1/8*": [38, 53, 92, 147, 148, 183, 217, 244, 293, 383, 437, 498, 516, 560, 570, 616, 654, 822], "ζ = 1/4*": [77, 90, 173, 182, 187, 203, 205, 239, 286, 363, 464, 478, 500, 545, 568, 627, 641, 812], "ζ = 3/8*": [106, 106, 175, 181, 231, 235, 237, 251, 295, 331, 442, 488, 504, 523, 564, 624, 648, 793], "ζ = 1/2": [114, 115, 158, 175, 236, 253, 269, 273, 299, 305, 425, 497, 507, 511, 564, 615, 661, 780]}}, "density_of_states": {"bin_width_cm-1": 50, "percent_of_modes": [0, 6, 11, 10, 11, 11, 5, 4, 5, 8, 10, 5, 4, 3, 2, 3, 3]}, "mean_frequency_cm-1": 367, "mean_frequency_by_element_cm-1": {"In": 180, "W": 182, "O": 461}, "debye_temperature_of_the_mean_frequency_K": 705, "widest_gap_cm-1": 0, "zero_point_energy_meV_per_atom": 68.3, "vibrational_free_energy_meV_per_atom": {"50 K": 68, "100 K": 67, "200 K": 58, "298 K": 42, "600 K": -44, "1000 K": -212}, "vibrational_entropy_J_per_K_mol_atoms": {"50 K": 1.2, "100 K": 4.7, "200 K": 12.4, "298 K": 19.2, "600 K": 34.0, "1000 K": 46.1}, "isochoric_heat_capacity_J_per_K_mol_atoms": {"50 K": 2.8, "100 K": 7.8, "200 K": 14.9, "298 K": 18.8, "600 K": 23.0, "1000 K": 24.2}, "isochoric_specific_heat_at_298_K_J_per_g_K": 0.311, "mean_on_site_force_constant_N_per_m": {"In": 270, "W": 507, "O": 233}, "rms_displacement_along_one_axis_at_298_K_Å": {"In": 0.061, "W": 0.055, "O": 0.075}, "rms_displacement_along_one_axis_at_0_K_Å": {"In": 0.032, "W": 0.026, "O": 0.054}, "rms_displacement_by_axis_at_298_K_Å": {"In": {"a": 0.067, "b": 0.062, "c": 0.055}, "W": {"a": 0.051, "b": 0.06, "c": 0.053}, "O": {"a": 0.075, "b": 0.083, "c": 0.066}}}, "structure": {"cell": {"a": 6.641, "b": 6.765, "c": 3.235}, "sites": [["In", "2a", 0, 0, 0], ["W", "2c", 0.5, 0, 0.5], ["O", "4h", 0.2141, 0, 0.5], ["O", "4i", 0, 0.318, 0]], "relaxed_in": "r²SCAN+U (U = 3 eV on W)", "starting_structure": "a calculated one, made by putting other elements into a structure from the Materials Project or the Crystallography Open Database and relaxing it with the learned potential PET-OMat"}, "ground_state": {"method": "r²SCAN+U", "program": "dft", "energy_above_hull_meV_per_atom": 0, "magnetic_order": "ferromagnetic", "kind_of_order_is_decided_in_this_method": false}, "notes_on_the_results": {"notes": ["For the interpolation, each force constant, apart from the dipoles' part, which is summed by Ewald's method, is shared among its pair's periodic images, with weights that fall as the seventh power of their distance, and the shares are then adjusted to meet Born and Huang's conditions of rotational invariance and zero stress. That leaves the modes at the superlattice's own wavevectors as they were calculated.", "The optical frequencies at Γ are without the shift of the longitudinal modes, which takes none above the highest.", "The zone's boundary is listed only where a wave doubles the cell. The softest mode there has 53% of its kinetic energy on W and 40% on In, and moves the atoms mostly along a.", "The spectrum has no gap wider than 6 cm⁻¹.", "The forces are those of its calculated ferromagnetic order at 0 K.", "The dispersion's lines are in the reciprocal axes of the conventional cell, and run from Γ up to the wave that doubles the primitive cell. A point with * is interpolated, which is least sure for the lowest branches, and can make a real mode imaginary, or an imaginary one real. At ζ = 0 the longitudinal modes have their shift for that direction.", "The remaining notes are on the crystal's structure and ground state.", "The magnetic order is undecided, since the lowest states are too close to rank with confidence.", "The gap depends on the order: in r²SCAN+U and on the same k-points, another state, with opposed spins and no net moment, has a gap that is 0.12 eV wider.", "A U works against bonds between atoms of Mo or W, and favours moments in their place. In this crystal, atoms of Mo or W have moments, and their polyhedra share edges or faces. Not all such neighbours really bond. But if these do, their moments, their couplings and the gap may be false, and a form with shorter bonds may be more stable. An oxide may also seem much more stable than it is: of 36 with such moments, the U lowered the energy above the hull in 28, and by over 100 meV per atom in 11."]}, "run_times": {"this_property": ["r²SCAN+U single point (6 atoms, 432 k-points, spin-polarised): 15 s on 4 vCPUs (AMD EPYC).", "r²SCAN+U single point, 43 runs (spin-polarised): from 11 s (6 atoms, 432 k-points) to 61 s (24 atoms, 108 k-points) on 16 vCPUs, summing to 18 min.", "PBEsol+U single point, 5 runs (6 atoms, spin-polarised): from 6 s (128 k-points) to 9 s (512 k-points) on 4 vCPUs (AMD EPYC), summing to 33 s.", "PBEsol+U search for the lowest filling of the orbitals, 2 runs (6 atoms, 45 k-points, spin-polarised, light settings): 3 to 10 s each on 4 vCPUs (AMD EPYC).", "PBEsol+U relaxation (6 atoms, 128 k-points, spin-polarised, 5 steps): 10 s on 4 vCPUs (AMD EPYC).", "PBEsol+U single point with band energies, 3 runs (6 atoms, 512 k-points, spin-polarised): from 11 s (bands at 61 k-points) to 13 s (bands at 67 k-points) on 4 vCPUs (AMD EPYC), summing to 37 s.", "PBEsol+U DFPT permittivity and Born charges with their ground state (6 atoms, 192 k-points, 768-point k-mesh for the field's response in a reduced basis, 1,600-point k-mesh for the sum of the electric susceptibility, spin-polarised): 2.8 min on 4 vCPUs (AMD EPYC).", "phonopy, phonon spectrum and thermal properties from given force constants (6 atoms): 2 s on 4 vCPUs (Intel Xeon).", "phonopy, phonon spectrum and thermal properties from given force constants (6 atoms): 6 s on 1 vCPU (Intel Xeon).", "phonopy, phonon density of states from given force constants (6 atoms): 2 s on 1 vCPU (Intel Xeon).", "phonopy, phonon dispersion from given force constants (6 atoms): 1 s on 1 vCPU (Intel Xeon).", "Together these used 5.0 vCPU-hours."]}}